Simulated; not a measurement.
{"formula": "Rb4FeS4", "space_group": "P4_2/nmc", "property": "orbital make-up of the electronic states", "method": {"name": "r²SCAN+rVV10, with Löwdin's projections of the states", "program": "our DFT code", "known_error": "In our tests on 61 crystals, our DFT code and VASP agreed within 0.05 eV on a centre and 1 point on a share nine times in ten, but another choice of orbitals often changes a share by 10 to 60% of itself, and typically moves a centre by 0.1 eV, or by 0.3 for an early metal's d and 0.7 for a metal's p."}, "notes": ["Our DFT code projects the states on free atoms' orbitals, made orthogonal by Löwdin's method, and our own script averages over energy, so counts and shares are approximate.", "A shell's centre is the mean energy of the middle 80% of its filled states, over all its element's atoms, and its marks are the means around their 10% and 90% points. Its count includes its share of the bonds, so a formally empty shell has one too.", "Energies are from the valence-band top, and states are counted down to −12 eV, or −17 for Rb 4p and S 3p. A shell may have gaps between its marks, so its centre is a mean and needn't be a level. Weight in a distant band can pull a mark far out, and the centre too.", "The shares of the highest filled and the lowest empty state are means over any states that are degenerate with them. Those within 0.3 eV can differ, since a flatter band nearby can outweigh that state.", "The rest of the states lies in shells that aren't named, such as most elements' outer s, or in no orbital, as between the atoms. Most metals' empty p shells aren't projected on, so their neighbours' counts and shares take in part of that weight.", "These states are calculated without spin–orbit coupling, which would split Rb 4p.", "The remaining notes are on the crystal's structure and ground state.", "r²SCAN+rVV10 can choose the wrong magnetic order, or give one to a crystal that really has none."], "caution": "The crystal's structure or ground state is in some doubt; see the notes after the results.", "values": {"filled_shells": {"Rb 4p": {"electrons_per_atom": 6.0, "centre_eV": -10.71, "lower_mark_eV": -11.1, "upper_mark_eV": -10.5}, "Fe 3d": {"electrons_per_atom": 6.3, "centre_eV": -3.7, "lower_mark_eV": -4.7, "upper_mark_eV": -1.4}, "S 3p": {"electrons_per_atom": 5.1, "centre_eV": -1.66, "lower_mark_eV": -3.4, "upper_mark_eV": -0.4}}, "shares_within_0.3_eV_of_the_valence_band_top_percent": {"S 3p": 80, "Fe 3d": 15, "the rest": 5}, "shares_within_0.3_eV_of_the_conduction_band_bottom_percent": {"S 3p": 72, "Fe 3d": 21, "the rest": 8}, "shares_of_the_highest_filled_state_percent": {"S 3p": 83, "Fe 3d": 14, "the rest": 3}, "shares_of_the_lowest_empty_state_percent": {"S 3p": 65, "Fe 3d": 22, "the rest": 13}, "other_spins_edge_below_the_valence_band_top_eV": 0.35, "other_spins_edge_above_the_conduction_band_bottom_eV": 1.14, "top_and_bottom_have_opposite_spins": false}, "structure": {"origin_choice": 2, "cell": {"a": 9.16, "c": 6.708}, "sites": [["Rb", "8g", 0.25, 0.0252, 0.597], ["Fe", "2a", 0.75, 0.25, 0.75], ["S", "8g", 0.25, 0.5411, 0.0871]], "relaxed_in": "r²SCAN+rVV10", "starting_structure": "a calculated one from the Alexandria database"}, "ground_state": {"method": "r²SCAN+rVV10", "program": "our DFT code", "energy_above_hull_meV_per_atom": 69, "magnetic_order": "ferromagnetic"}, "notes_on_the_results": {"notes": ["The highest energy at which Rb 4p holds most of the states is −10.32 eV, and the next band begins 5.70 eV above that.", "The remaining notes are on the crystal's structure and ground state.", "Calculated moments can open a gap as narrow as this crystal's in one that is really a metal, as r²SCAN's do in TaSe₂, though a real gap may also be wider."]}, "run_times": {"this_property": ["Our DFT code, r²SCAN+rVV10 single point with density of states (18 atoms, 80 k-points, 324-point k-mesh for the density of states, spin-polarised): 2.3 min on 16 vCPUs (Intel Xeon)."]}}